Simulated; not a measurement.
{"formula": "Ni12Pt2Ge7", "space_group": "P-6", "property": "relaxed structure and formation energy", "method": {"name": "r²SCAN", "program": "dft", "known_error": "On alloys and other crystals with few anions or none in our tests, it missed measured formation enthalpies by 0.05 eV per atom and volumes by 1.5% on average. Its competing phases and elements may have used any of our builds. Put on one zero, their energies agreed within 0.13 meV per atom in nine of ten, but about one magnetic run in fifty ended in another state."}, "notes": ["A learned potential took the relaxation's first steps, and DFT finished it. No distortion of lower symmetry was looked for, except any that an order of spins or orbitals brings, so the crystal may be unstable against one.", "The values with spin–orbit coupling rest on a further run, with no atom moved. All the others leave it out.", "The hull is built from a list of measured and predicted phases of these elements, in the same method. Most of those were relaxed by a learned potential and then loosely by DFT, which in a few left the potential's cell as it was.", "In our tests the cohesive energies of 22 transition metals missed by 0.4 eV per atom on average, and a compound carries its elements' errors in proportion.", "The states at the Fermi level are averaged over about 0.1 eV.", "A label such as Ni1 counts that element's sites, in the structure's order.", "The formation energy is relative to ferromagnetic fcc Ni, fcc Pt and diamond Ge.", "Our list of phases has no other structure of this formula, so none was compared."], "structure": {"cell": {"a": 10.087, "c": 2.913}, "sites": [["Ni", "3j", 0.1193, 0.4112, 0], ["Ni", "3j", 0.409, 0.2446, 0], ["Ni", "3k", 0.0479, 0.7908, 0.5], ["Ni", "3k", 0.5145, 0.1007, 0.5], ["Pt", "1a", 0, 0, 0], ["Pt", "1d", "1/3", "2/3", 0.5], ["Ge", "1e", "2/3", "1/3", 0], ["Ge", "3j", 0.0868, 0.624, 0], ["Ge", "3k", 0.2468, 0.0426, 0.5]], "relaxed_in": "r²SCAN", "before_relaxation": {"source": "a calculated one from the Alexandria database", "space_group": "P-6", "cell": {"a": 10.219, "c": 2.936}, "sites": [["Ni", "3j", 0.1197, 0.4116, 0], ["Ni", "3j", 0.4096, 0.2463, 0], ["Ni", "3k", 0.048, 0.7916, 0.5], ["Ni", "3k", 0.5131, 0.1007, 0.5], ["Pt", "1a", 0, 0, 0], ["Pt", "1d", "1/3", "2/3", 0.5], ["Ge", "1e", "2/3", "1/3", 0], ["Ge", "3j", 0.0876, 0.624, 0], ["Ge", "3k", 0.2464, 0.043, 0.5]]}}, "values": {"formation_energy_eV_per_atom": -0.244, "energy_above_hull_meV_per_atom": 50, "cohesive_energy_eV_per_atom": 4.74, "band_gap_eV": 0.0, "states_at_fermi_level_per_eV_per_atom": 0.36, "unenhanced_sommerfeld_coefficient_mJ_per_K2_per_mol_of_atoms": 0.84, "density_g_per_cm3": 10.37, "volume_Å3_per_atom": 12.22, "magnetic_order": "none", "formation_energy_with_spin_orbit_eV_per_atom": -0.238, "band_gap_with_spin_orbit_eV": 0.0, "states_at_fermi_level_with_spin_orbit_per_eV_per_atom": 0.36, "dimensions_of_bonding": 3, "is_polar": false, "nearest_neighbours_Å": {"Ni–Ge": 2.29, "Pt–Ge": 2.72}, "neighbours": {"Ni1 and Ni3": "4 Ge at 2.32 to 2.40 Å, 6 Ni at 2.54 to 2.91 Å and 2 Pt at 2.80 Å", "Ni2": "4 Ge (1 at 2.29, 2 at 2.37 and 1 at 2.39 Å) and 8 Ni at 2.54 to 2.91 Å", "Ni4": "5 Ge (1 at 2.46, 2 at 2.49 and 2 at 2.53 Å) and 8 Ni at 2.62 to 2.91 Å", "Pt1 and Pt2": "6 Ge at 2.72 to 2.73 Å, 6 Ni at 2.80 Å and 2 Pt at 2.91 Å", "Ge1": "9 Ni (3 at 2.29 and 6 at 2.53 Å)", "Ge2": "7 Ni at 2.33 to 2.49 Å and 2 Pt at 2.72 Å", "Ge3": "7 Ni at 2.32 to 2.46 Å and 2 Pt at 2.73 Å"}, "shortest_distances_of_other_pairs_Å": {"Ge–Ge": 2.91}, "lowest_mixture_of_other_formulas": [{"formula": "Ni3Ge", "space_group": "Pm-3m", "share_of_atoms": 0.524, "formation_energy_eV_per_atom": -0.244, "structure_is_from": "the Materials Project"}, {"formula": "Ni5Ge3", "space_group": "C2/c", "share_of_atoms": 0.286, "formation_energy_eV_per_atom": -0.27, "structure_is_from": "the Materials Project"}, {"formula": "PtGe", "space_group": "Pnma", "share_of_atoms": 0.191, "formation_energy_eV_per_atom": -0.471, "structure_is_from": "the Materials Project"}], "energy_above_that_mixture_meV_per_atom": 50}, "notes_on_the_results": {"notes": ["The relaxed crystal is itself among the listed phases, one from Alexandria.", "No lower state came from starting with parallel spins."]}, "run_times": {"relaxation_and_ground_state": ["The learned potential PET-OMat, first guess at the structure, which DFT may not use (21 atoms): 8 s on 4 vCPUs (AMD EPYC).", "r²SCAN single point, 2 runs (21 atoms): 36 s (192 k-points, light settings) and 65 s (72 k-points, spin-polarised) on 4 vCPUs (Intel Xeon).", "r²SCAN single point, 3 runs (21 atoms): from 19 s (425 k-points) to 30 s (192 k-points, spin-polarised, light settings) on 16 vCPUs (Intel Xeon), summing to 78 s.", "r²SCAN relaxation (21 atoms, 208 k-points, 5 steps): 24 s on 16 vCPUs (Intel Xeon).", "r²SCAN single point with band energies (21 atoms, 224 k-points, bands at 136 k-points): 38 s on 16 vCPUs (AMD EPYC).", "r²SCAN single point with density of states (21 atoms, 90 k-points, 720-point k-mesh for the density of states): 20 s on 16 vCPUs (Intel Xeon).", "r²SCAN+SOC single point with density of states (21 atoms, 90 k-points, 720-point k-mesh for the density of states): 2.9 min on 16 vCPUs (Intel Xeon).", "Together these used 96 vCPU-minutes."]}}